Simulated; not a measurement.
{"formula": "Cs3KNp2Te6", "space_group": "C2/m", "property": "refractive index and optical absorption", "method": {"name": "r²SCAN+rVV10 by independent particles, moved to HSE06's gap, without excitons, local fields, phonons or spin–orbit coupling", "program": "dft", "known_error": "We have no test on magnets, and in our tests on 54 other crystals with direct gaps over 1.2 eV, it missed the refractive index measured below the gap by 3% on average."}, "notes": ["In a magnet one shift for all transitions is crude, and those within an ion's own shell, which colour many such crystals, are missing. Its magnetic order, with its orbitals, has less symmetry than the given structure, and so adds to any difference between polarisations. Domains, or warmth, would average that part out. With Np, spin–orbit coupling could lower the edge by anything from almost nothing to about 1.2 eV, and no value from this spectrum is corrected for that. If p, d or f levels of Np and Te form a band edge, spin–orbit coupling mixes them, which can brighten a weak or forbidden transition, though not one that parity forbids, and can shrink the spread between polarisations. r²SCAN+rVV10 misplaces the f levels of Np, so the transitions from or to them are unreliable.", "Spin–orbit coupling, which is left out, splits a partly filled f shell, and may change the gap and this spectrum markedly.", "The onsets share the error of HSE06's gap. We have no test on such magnets, and in our tests on four magnetic dioxides of actinides HSE06 missed the measured gap by 0.3 eV on average.", "The remaining notes are on the crystal's structure and ground state.", "A partly filled 5f shell has several states in r²SCAN, and a calculation can end in one that is up to 0.1 eV per atom above the lowest, with another gap and another ranking of the magnetic orders.", "The ground state's moments on neptunium are the spins alone, without the orbital moments that spin–orbit coupling brings. The real moments on neptunium, and their order, may be quite different, or they may vanish.", "With moments on an open 5f shell, the gap in r²SCAN+rVV10 was typically one to two thirds of HSE06's in our tests, both without spin–orbit coupling, which may narrow them.", "With spin–orbit coupling a gap in r²SCAN+rVV10 is usually too narrow, so it needn't be nearer the real one than the gap without.", "r²SCAN+rVV10 can choose the wrong magnetic order, or give one to a crystal that really has none."], "caution": "The crystal's structure or ground state is in some doubt; see the notes after the results.", "values": {"refractive_index_at_long_wavelengths": 2.45, "electronic_permittivity": 5.99, "refractive_index_at_589_nm": 2.92, "refractive_index_at_589_nm_by_polarisation": {"nearly perpendicular to the ab plane": 2.55, "at 33° from b": 3.1, "at 32° from a": 3.1}, "birefringence_at_long_wavelengths": 0.17, "birefringence_at_589_nm": 0.552, "abbe_number": null, "onset_of_direct_absorption_at_1_per_μm_eV": 1.79, "onset_above_band_gap_eV": 0.12, "onset_of_direct_absorption_at_10_per_μm_eV": 2.05, "direct_absorption_at_589_nm_per_μm": 12, "efficiency_of_an_ideal_solar_cell_0.5_μm_thick_by_direct_absorption_percent": 25.7}, "structure": {"cell": {"a": 8.115, "b": 14.001, "c": 9.187, "beta": 106.92}, "sites": [["Cs", "2a", 0, 0, 0], ["Cs", "4g", 0, 0.3497, 0], ["K", "2d", 0, 0.5, 0.5], ["Np", "4h", 0, 0.1683, 0.5], ["Te", "4i", 0.1949, 0, 0.6882], ["Te", "8j", 0.2484, 0.1853, 0.3022]], "relaxed_in": "r²SCAN+rVV10", "starting_structure": "a calculated one from the Alexandria database"}, "ground_state": {"method": "r²SCAN+rVV10", "program": "dft", "energy_above_hull_meV_per_atom": 5, "magnetic_order": "antiferromagnetic"}, "notes_on_the_results": {"notes": ["Every transition is moved up by 0.76 eV, which makes the least direct gap 1.69 eV, as in HSE06. The band gap in HSE06 is 1.67 eV, and without phonons nothing is absorbed between the two.", "The transition across r²SCAN+rVV10's least direct gap is forbidden or nearly so: its Kane energy 2|p|²/m is under 0.01 eV. The first transition at that point whose mean Kane energy is 1 eV or more lies 1.68 eV higher.", "Some polarisation reaches 1 per μm at 1.76 eV, and at 1.85 eV all of them do, a spread of 0.10 eV. The first polarisation lies nearly perpendicular to the ac plane and the last at 21° from c, 74° apart.", "Up to 9 eV, the mean ε₂, smoothed by 0.1 eV, has peaks of 3.8 at 2.3 eV, 6.0 at 4.4 eV and 6.3 at 7.6 eV.", "Light of 589 nm lies above the direct gap, so the index there is the real part of a complex one, which we haven't tested and which can change fast with the wavelength. The mean index doesn't rise from 656 nm to 486, where it is 3.01 and 2.41, so it has no Abbe number.", "Sunlight (AM1.5G) offers 23.4 mA/cm² above the band gap of 1.67 eV, of which a film 500 nm thick on a mirror, with no reflection at its front, absorbs 20.4. With only the radiative loss of a perfect absorber with that gap, a film's efficiency would be 25.7%.", "The remaining notes are on the crystal's structure and ground state.", "The ground state's band edges weren't searched for again with spin–orbit coupling, so its gap with that may be too wide."]}, "run_times": {"this_property": ["HSE06 single point with band energies, 2 runs (24 atoms, 4 k-points, bands at 6 k-points, spin-polarised): 17 to 26 min each on 32 vCPUs.", "PBEsol+U single point, with its SCF unconverged (24 atoms, 4 k-points, spin-polarised): 5.2 min on 4 vCPUs (Intel Xeon).", "PBEsol+U single point, 2 runs (24 atoms, 4 k-points, spin-polarised): 7.3 to 24 min each on 4 vCPUs (Intel Xeon).", "PBEsol+U search for the lowest filling of the orbitals (24 atoms, 4 k-points, spin-polarised, light settings): 21 min on 4 vCPUs (Intel Xeon).", "r²SCAN+rVV10 single point with independent-particle optics, 2 runs (24 atoms, 48 k-points, spin-polarised): 16 min (1 k-point for the optics, 91 empty bands) and 1.7 h (213 empty bands, k·p interpolation between the k-points) on 32 vCPUs (Intel Xeon).", "Together these used 91 vCPU-hours."]}}